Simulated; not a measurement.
{"formula": "Ca2Fe7O11", "space_group": "C2/m", "property": "band gap and magnetic moments under pressure", "method": {"name": "r²SCAN+U (U = 2.5 eV on Fe), from cells of slightly less and more volume with the shape and atoms relaxed, at 0 K", "program": "dft", "known_error": "In our tests of r²SCAN on nine mostly stiff crystals without moments, the gap's dE/d ln V was on average 1.0 eV from the measured one and its dE/dP 7 meV per GPa, though a soft crystal's error per GPa can be many times that, and those tests say nothing of a magnet's slopes."}, "notes": ["The remaining notes are on the crystal's structure and ground state.", "In our tests on oxides, the gap in r²SCAN with a U missed measured ones by 0.5 eV on average, and was about as often too wide as too narrow.", "r²SCAN+U can choose the wrong magnetic order, or give one to a crystal that really has none."], "caution": "Some of these results are doubtful; see the notes after them.", "structure": {"cell": {"a": 10.196, "b": 3.03, "c": 14.115, "beta": 101.69}, "sites": [["Ca", "4i", 0.4107, 0, 0.7743], ["Fe", "2a", 0, 0, 0], ["Fe", "4i", 0.1264, 0, 0.453], ["Fe", "4i", 0.2976, 0, 0.1006], ["Fe", "4i", 0.3726, 0, 0.3544], ["O", "2d", 0, 0.5, 0.5], ["O", "4i", 0.0035, 0, 0.6719], ["O", "4i", 0.0614, 0, 0.8775], ["O", "4i", 0.2352, 0, 0.5938], ["O", "4i", 0.2589, 0, 0.2279], ["O", "4i", 0.3342, 0, 0.9502]], "relaxed_in": "r²SCAN+U (U = 2.5 eV on Fe)", "starting_structure": "a calculated one from the Materials Project"}, "values": {"gap_slope_with_pressure_meV_per_GPa": -8.2, "gap_slope_with_log_volume_eV": 1.37, "least_direct_gap_slope_with_log_volume_eV": 0.48, "log_moment_slope_with_log_volume": 0.12, "hydrostatic_bulk_modulus_GPa": 167}, "ground_state": {"method": "r²SCAN+U", "program": "dft", "energy_above_hull_meV_per_atom": 13, "band_gap_eV": 0.42, "magnetic_order": "antiferromagnetic"}, "notes_on_the_results": {"notes": ["With 2% less and more volume (steps of 0.02 in ln V), and the shape and atoms relaxed, in the same magnetic order, the pressure changes by +3.50 and −3.20 GPa, which is a bulk modulus of 167 GPa. Each 1% of volume changes a by 0.37%, b by 0.31% and c by 0.31%, and the angles too.", "The r²SCAN+U gap changes by −25 meV when squeezed and by +30 meV when stretched, so dE/d ln V is 1.37 eV and dE/dP is −8.2 meV per GPa.", "The least direct gap changes by −8 meV when squeezed and by +11 meV when stretched, so its dE/d ln V is 0.48 eV and its dE/dP is −2.9 meV per GPa.", "The integral of the spin density's size, which is 1.48 μB per atom, changes by −0.24% when squeezed and by +0.23% when stretched, so d ln m/d ln V is 0.12.", "Its elastic constants didn't settle whether the structure is mechanically stable, and these results are for it with its symmetry kept.", "A slope of under 1 eV in the volume is within the method's error, so even its sign is unsure.", "The remaining notes are on the crystal's structure and ground state.", "The lowest calculated mixture of competing phases rests on the fitted energy of Fe, with which that metal's compounds are usually off by 0.1 eV for each of its atoms, and seldom by over 0.3. Alloys and other metal-rich compounds of Fe are left out in r²SCAN+U, and one of them might lower the mixture."]}, "run_times": {"this_property": ["r²SCAN+U relaxation in a fixed cell, 7 runs (40 atoms, 96 k-points, spin-polarised): from 48 s (2 steps) to 2.6 min (6 steps) on 16 vCPUs (AMD EPYC), summing to 12 min.", "r²SCAN+U single point with band energies, 3 runs (40 atoms, 96 k-points, bands at 31 k-points, spin-polarised): 53 to 56 s each on 16 vCPUs (AMD EPYC), summing to 2.7 min.", "Together these used 3.9 vCPU-hours."]}}